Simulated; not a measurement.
{"formula": "ZrFeZn4", "space_group": "F-43m", "property": "optical response and colour of a metal", "method": {"name": "r²SCAN", "program": "dft", "known_error": "In our tests on 21 metals, its reflectance near 633 nm missed the measured one by 4 percentage points in the median, but by 19 to 28 in copper, TiN and AuAl₂, and in an earlier test by 38 in VN."}, "notes": ["The spectrum is that of independent particles, without local fields or spin–orbit coupling. The free electrons' damping isn't calculated, but taken as 0.1 eV. The transitions between bands are smeared by 0.1 eV, and their lifetimes, which would smooth peaks and dips, are left out.", "A reflectance is a flat surface's at normal incidence, and the colour is that of its mirror reflection in daylight. They and ε are means over polarisations. The film is free-standing and has that mean ε, and the sunlight is AM1.5G. The sphere is far smaller than the wavelength, and a value for a range is a mean over photon energy.", "These are the figures of the magnetic order that is given, and can change much with that order. The plasma energy and colour can be far off if the moments are false. Its magnetic order, with its orbitals, has less symmetry than the structure, and so adds to any difference between polarisations. Domains, or warmth, would average that part out.", "The lowest plasmon is taken as the first energy at which ε₁ rises through zero with an ε₂ under 2, or under 5 if that zero is sharp. The strongest peak of energy loss can lie far higher. Over 8 eV ε₁ often grazes zero, so the plasmon can be many eV wide, and another zero could have counted. Its energy hasn't been tested against measurement.", "The remaining notes are on the crystal's structure and ground state.", "r²SCAN puts the magnetic metals Cr, Fe and Co too low in energy beside many of their compounds, so one that has been made can seem unstable, most of all where that element is among its competing phases.", "r²SCAN can give a metal moments that are too large, or that the real one lacks, and can choose the wrong order."], "caution": "The crystal's structure or ground state is in some doubt; see the notes after the results.", "structure": {"cell": {"a": 7.068}, "sites": [["Zr", "4a", 0, 0, 0], ["Fe", "4c", 0.25, 0.25, 0.25], ["Zn", "16e", 0.6245, 0.6245, 0.6245]], "relaxed_in": "r²SCAN", "starting_structure": "a calculated one from the Alexandria database"}, "values": {"unscreened_plasma_energy_of_free_electrons_eV": 1.69, "lowest_plasmon_eV": 14.59, "interband_onset_eV": null, "reflectance_percent": {"450 nm": 52, "550 nm": 54, "633 nm": 56, "650 nm": 57}, "permittivity_at_633_nm": {"ε1": -0.74, "ε2": 22}, "interband_ε2": {"0.5 eV": 78, "0.75 eV": 64, "1 eV": 54, "1.25 eV": 43, "1.5 eV": 32, "2 eV": 22, "3 eV": 16, "5 eV": 9.8}, "plasmonic_quality_−ε1/ε2_at_633_nm": 0.03, "colour_CIELAB": {"L*": 79, "a*": 0, "b*": 2, "C*": 2}, "sunlight_absorbed_by_an_opaque_piece_percent": 40, "daylight_through_a_10_nm_film_percent": 21, "width_of_hyperbolic_range_eV": null, "absorption_of_a_small_sphere_in_water_um2_per_um3": {"400 to 700 nm": 14, "700 to 1350 nm": 4.0}, "mean_interband_ε2_from_800_to_2500_nm": 54}, "ground_state": {"method": "r²SCAN", "program": "dft", "energy_above_hull_meV_per_atom": 114, "magnetic_order": "antiferromagnetic"}, "notes_on_the_results": {"notes": ["The free electrons' plasma energy is 1.69 eV (1.8 at 55° from a, 1.6 at 45° from c and 1.6 at 35° from a). The mean ε₁ first rises through zero at 0.13 eV, but with an ε₂ of 98 that is too damped to count as a plasmon. The lowest zero that is sharp, or has little loss, is the plasmon at 14.59 eV.", "Up to 8 eV, the mean ε₂ of the transitions between bands has a local peak of 77 at 0.6 eV. It is already over 1 at 0.3 eV, the lowest energy that is looked at, so no onset is given. A clear window, in which it stays under 1 just above the plasmon, is looked for only where the plasmon lies under 5 eV.", "At 633 nm, by axis, ε is −1.2 + 24i at 35° from c, −1.2 + 24i at 45° from a and 0.20 + 19i at 55° from c. Depending on the polarisation, the reflectance runs from 53 to 58%, a contrast of 5 points.", "The absorption of a small sphere of it in water has no strong, clear peak between 0.5 and 5 eV, but rises to 52 μm² per μm³ by 5 eV. The sphere's plasmon needs ε₁ near −3.5 and a small ε₂.", "From 1.95 eV to 2.45 eV, ε₁ is negative for one polarisation and positive for another. But to count as hyperbolic it has to be larger in size than ε₂ in both, and no such range is 0.05 eV wide. Within that stretch it comes nearest at 2.20 eV, where ε is −2.1 + 21i at 35° from c and 2.4 + 20i at 55° from b.", "The order of its spins splits polarisations that the structure makes alike, so its contrast between polarisations and any hyperbolic range may owe something to that order, and aren't given as values.", "The remaining notes are on the crystal's structure and ground state.", "In its magnetic order, a distortion strains the crystal by up to 0.5%, which is averaged out in the structure that is given."]}, "run_times": {"this_property": ["r²SCAN single point with independent-particle optics (12 atoms, 500 k-points, 153 bands, k·p interpolation between the k-points, spin-polarised): 1.8 min on 16 vCPUs (Intel Xeon)."]}}